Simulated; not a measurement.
{"formula": "Ba4CdRe2O12", "space_group": "R3m", "property": "spin–orbit splittings at the band edges", "method": {"name": "r²SCAN with spin–orbit coupling", "program": "dft", "known_error": "In our tests on 11 semiconductors with no atom heavier than tellurium, r²SCAN's split-off energies were typically 5% under the measured ones (in Carrier and Wei, arXiv:cond-mat/0403409), while its gaps are usually too narrow, and its spin splittings have had only one test against measurement (Sakano et al., arXiv:1205.3005)."}, "notes": ["The bands, and so the gap, were made self-consistent with spin–orbit coupling, with no atom moved.", "Coordinates of k are in the reciprocal axes of the conventional cell.", "The remaining notes are on the crystal's structure and ground state.", "The gap of an oxide of Zn, Cd, In or tetravalent Sn in r²SCAN is often half the real one."], "structure": {"cell": {"a": 5.853, "c": 29.083}, "sites": [["Ba", "3a", 0, 0, 0], ["Ba", "3a", 0, 0, 0.1553], ["Ba", "3a", 0, 0, 0.411], ["Ba", "3a", 0, 0, 0.5779], ["Cd", "3a", 0, 0, 0.8721], ["Re", "3a", 0, 0, 0.2849], ["Re", "3a", 0, 0, 0.7705], ["O", "9b", 0.152, 0.848, 0.3178], ["O", "9b", 0.1559, 0.8441, 0.7394], ["O", "9b", 0.1825, 0.8175, 0.4793], ["O", "9b", 0.1843, 0.8157, 0.9101]], "relaxed_in": "r²SCAN", "starting_structure": "a guess, made by putting other elements into another crystal's structure, and relaxing or resizing it with learned potentials"}, "values": {"r²SCAN_gap_without_the_coupling_eV": 2.36, "r²SCAN_gap_with_the_coupling_eV": 2.31, "valence_top_at": "zone-boundary point k = (0, 0.5, 1)", "conduction_bottom_at": "near k = (0, 0.5, 0.75)", "valence_spin_splitting_meV": 0, "valence_spin_splitting_coefficient_α_eV_Å": 0.07, "conduction_spin_splitting_meV": 11, "conduction_spin_splitting_coefficient_α_eV_Å": 0.11}, "ground_state": {"method": "r²SCAN", "program": "dft", "energy_above_hull_meV_per_atom": 0, "magnetic_order": "none"}, "notes_on_the_results": {"notes": ["Without the coupling, neither edge is a threefold level that lies clear of the other bands, so no split-off energy is given.", "Spins at the valence edge: the band's two branches lie within 1 meV of each other. Near the zone-boundary point k = (0, 0.5, 1) they part by 2αk, with a linear coefficient α of 0.07 eV Å along [1 0 0] and next to nothing across it. The spins keep mostly to one axis, roughly along [1 2 0]. Their component along it makes up 98% of their squared length, with each direction of k weighted by its splitting squared. The points that are equivalent to it, or nearly, have other axes, and over them all the share is 45%. Rashba's pattern makes up 48% of the spins' squared length, with the same weights.", "Spins at the conduction edge: the band's two branches lie 11 meV apart. The edge lies 0.054 Å⁻¹ from the zone-boundary point k = (0, 0.5, 1), where time reversal makes them meet, and 1.8 meV lower than the band there. Near that point they part by 2αk, with a linear coefficient α of 0.11 eV Å along [1 2 2], 0.06 along [1 0 0], and next to nothing at right angles to both. The spins circle round the point at right angles to k, in Rashba's pattern. Their component along any one axis makes up at most 84% of their squared length, with each direction of k weighted by its splitting squared. The points that are equivalent to it, or nearly, have other axes, and over them all the share is 42%. Rashba's pattern makes up 86% of the spins' squared length, with the same weights."]}, "run_times": {"this_property": ["r²SCAN+SOC single point with band energies (19 atoms, 32 k-points, with a search for the band edges over many further k-points): 49 s on 16 vCPUs (Intel Xeon)."]}}